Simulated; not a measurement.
{"formula": "TaCoRhGa", "space_group": "F-43m", "property": "optical response and colour of a metal", "method": {"name": "r²SCAN", "program": "dft", "known_error": "In our tests on 21 metals, its reflectance near 633 nm missed the measured one by 4 percentage points in the median, but by 19 to 28 in copper, TiN and AuAl₂, and in an earlier test by 38 in VN."}, "notes": ["The spectrum is that of independent particles, without local fields or spin–orbit coupling. The free electrons' damping isn't calculated, but taken as 0.1 eV. The transitions between bands are smeared by 0.1 eV, and their lifetimes, which would smooth peaks and dips, are left out.", "A reflectance is a flat surface's at normal incidence, and the colour is that of its mirror reflection in daylight. They and ε are means over polarisations. The film is free-standing and has that mean ε, and the sunlight is AM1.5G. The sphere is far smaller than the wavelength, and a value for a range is a mean over photon energy. The dip is the lowest clear local minimum from 390 to 750 nm, and its place is only rough.", "These are the figures of the magnetic order that is given, and can change much with that order. The plasma energy and colour can be far off if the moments are false.", "The remaining notes are on the crystal's structure and ground state.", "r²SCAN puts the magnetic metals Cr, Fe and Co too low in energy beside many of their compounds, so one that has been made can seem unstable, most of all where that element is among its competing phases.", "r²SCAN can give a metal moments that are too large, or that the real one lacks, and can choose the wrong order."], "caution": "Some of these results are doubtful; see the notes after them.", "structure": {"cell": {"a": 6.089}, "sites": [["Ta", "4a", 0, 0, 0], ["Co", "4c", 0.25, 0.25, 0.25], ["Rh", "4d", 0.75, 0.75, 0.75], ["Ga", "4b", 0.5, 0.5, 0.5]], "relaxed_in": "r²SCAN", "starting_structure": "a calculated one from the Open Quantum Materials Database"}, "values": {"unscreened_plasma_energy_of_free_electrons_eV": null, "lowest_plasmon_eV": null, "interband_onset_eV": 0.87, "reflectance_percent": {"450 nm": 49, "550 nm": 54, "633 nm": 49, "650 nm": 49}, "permittivity_at_633_nm": {"ε1": 23, "ε2": 17}, "dip_in_reflectance": {"wavelength_nm": 420, "reflectance_percent": 48}, "interband_ε2": {"0.5 eV": 0.01, "0.75 eV": 0.21, "1 eV": 8.0, "1.25 eV": 23, "1.5 eV": 17, "2 eV": 17, "3 eV": 20, "5 eV": 12}, "colour_CIELAB": {"L*": 78, "a*": -7, "b*": 3, "C*": 7}, "sunlight_absorbed_by_an_opaque_piece_percent": 49, "daylight_through_a_10_nm_film_percent": 15, "absorption_of_a_small_sphere_in_water_um2_per_um3": {"400 to 700 nm": 6.8, "700 to 1350 nm": 2.2}, "mean_interband_ε2_from_800_to_2500_nm": 11}, "ground_state": {"method": "r²SCAN", "program": "dft", "energy_above_hull_meV_per_atom": 38, "magnetic_order": "ferromagnetic"}, "notes_on_the_results": {"notes": ["In this method it is a semimetal, whose few free carriers depend on how the Fermi level is smeared. Their plasma energy comes out about 1.5 eV, which is too rough to count as a value, and the plasmon gets none either.", "Up to 8 eV, the mean ε₂ of the transitions between bands has local peaks of 24 at 1.2 eV, 34 at 2.4 eV and 26 at 3.5 eV. It first reaches 1 at 0.87 eV.", "The absorption of a small sphere of it in water has no strong, clear peak between 0.5 and 5 eV, but rises to 43 μm² per μm³ by 5 eV. The sphere's plasmon needs ε₁ near −3.5 and a small ε₂.", "The remaining notes are on the crystal's structure and ground state.", "The gap depends on the magnetic order: on the k-points of the final runs in r²SCAN, an order with opposed spins at +16.5 meV per Co has a gap of about 0.3 eV, where the given order has none."]}, "run_times": {"this_property": ["r²SCAN single point with independent-particle optics (4 atoms, 16×16×16 k-mesh, 66 bands, k·p interpolation between the k-points, spin-polarised): 3.0 min on 4 vCPUs (Intel Xeon)."]}}